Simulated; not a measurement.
{"formula": "K2CeEr2S6", "space_group": "C2/m", "property": "effective masses", "method": {"name": "r²SCAN+rVV10 without spin–orbit coupling or phonons, as the bare bands' conductivity masses, averaged over each edge's carriers at 300 K", "program": "Our DFT code and BoltzTraP2 26.3.1"}, "notes": ["A carrier's mass is the harmonic mean over directions.", "The distance to the next band is the least at one k-point, among the states within 0.1 eV of the edge.", "A density-of-states mass gives the effective density of states at 300 K, and can lie under the conductivity mass where a band isn't parabolic.", "Real 4f levels, which are left out, can lie within the gap, and then take the place of a band edge.", "Values are capped at 50 mₑ. A heavier mass is only rough, and the interpolation's noise can make it far too light.", "Coordinates of k are in the reciprocal axes of the conventional cell.", "The remaining notes are on the crystal's structure and ground state.", "Er is calculated as trivalent, with its 4f electrons held in the core, so their moment and levels are left out. Its PAW file is pslibrary's, regenerated with an added f projector that was set by agreement with VASP.", "r²SCAN leaves the 4f electron of trivalent Ce at the Fermi level, which can make an insulator a metal. A partly filled 4f shell has several states in r²SCAN, and a calculation can end in one that is up to 0.1 eV per atom above the lowest.", "The gap in r²SCAN+rVV10 is typically 20 to 30% too narrow, by our tests."], "caution": "Some of these results are doubtful; see the notes after them.", "structure": {"cell": {"a": 6.882, "b": 11.943, "c": 7.721, "beta": 107.34}, "sites": [["K", "4g", 0, 0.1675, 0], ["Ce", "2c", 0, 0, 0.5], ["Er", "4h", 0, 0.3338, 0.5], ["S", "4i", 0.2671, 0, 0.3019], ["S", "8j", 0.2324, 0.1681, 0.6979]], "relaxed_in": "r²SCAN+rVV10", "starting_structure": "a calculated one from the Alexandria database"}, "values": {"electron_mass_mₑ": "over 50", "electron_masses_by_direction_mₑ": {"at 2° from a": "over 50", "along b": "over 50", "at 2° from the normal to the ab plane": "over 50"}, "electron_density_of_states_mass_mₑ": 36, "effective_density_of_conduction_states_at_300_K_per_cm3": 5.4e+21, "conduction_bottom_at": "zone-boundary point k = (0.5, 0.5, −0.5)", "distance_to_the_next_conduction_band_eV": 0.15, "hole_mass_mₑ": 1.8, "hole_masses_by_direction_mₑ": {"along a": 1.1, "along b": 1.5, "normal to the ab plane": 7.5}, "hole_density_of_states_mass_mₑ": 4.1, "effective_density_of_valence_states_at_300_K_per_cm3": 2.1e+20, "valence_top_at": "Γ", "distance_to_the_next_valence_band_eV": 0.0}, "ground_state": {"method": "r²SCAN+rVV10", "program": "our DFT code", "energy_above_hull_meV_per_atom": 40, "magnetic_order_without_the_4f_moments_of_Er": "none"}, "notes_on_the_results": {"notes": ["The conduction band comes within 0.02 eV of its bottom at Γ too.", "Electrons, whose edge lies at the zone-boundary point k = (0.5, 0.5, −0.5): 1500 mₑ at 2° from a, 1600 along b and 7900 at 2° from the normal to the ab plane, with a harmonic mean of 2100. Their band comes within 0.02 eV of that edge at Γ, where the gap counts as direct. Their density-of-states mass, with all bands and valleys, is 36.1 mₑ. At the edge's own wavevector, the next band lies 0.17 eV higher. Among the states within 0.1 eV of the edge, that vertical distance falls to about 0.15 eV.", "HSE06 puts a band edge in another valley, so the masses may differ from these.", "The gap of these bands, 1.46 eV, is well under HSE06's, 2.54, so their edges may be other states than the real ones, or have other shapes.", "The conduction band may be cerium's 4f, which r²SCAN misplaces.", "The remaining notes are on the crystal's structure and ground state.", "Its Ce comes out tetravalent, with no moment, which is doubtful in a compound without N, O, F or Cl: in our tests Ce was trivalent in all 30 such compounds that had a gap and a measured structure, though most of their formulas ask for that. So the real crystal, if it exists, may have moments on Ce, and then a narrower gap or none, whatever the method's usual error."], "on_the_method": {"known_error": "We have no test on bands as narrow as its electrons', whose masses depend strongly on the functional, and whose real carriers often hop as small polarons."}}, "run_times": {"this_property": ["Our DFT code, r²SCAN+rVV10 single point with band energies, 6 runs (11 atoms, 40 k-points): from 9 s (bands at 55 k-points) to 35 s (bands at 320 k-points) on 16 vCPUs (Intel Xeon), summing to 1.8 min.", "BoltzTraP2, band interpolation and Boltzmann transport (11 atoms, 12 bands, 695 irreducible k-points): 32 s on 4 vCPUs (Intel Xeon).", "Together these used 30 vCPU-minutes."]}}